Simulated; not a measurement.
{"formula": "SnO2", "space_group": "P4_2/mnm", "property": "point defect", "of": {"defect": "interstitial Ti"}, "method": {"name": "HSE06 supercell at one k-point, with the atoms relaxed from where r²SCAN left them after a search in PBEsol, and corrected for its size, with r²SCAN's changes of energy in a larger supercell of 144 atoms", "program": "VASP 6.6.1, with our DFT code for the band gap and the permittivities, and pydefect 0.10.1 for the correction", "known_error": "Twelve levels of V to Ni in five semiconductors, none an oxide or halide, lay 0.2 eV too near the valence band on average and up to 0.75; those tests had no larger supercell and no relaxation in the hybrid. This method failed a later check on impurities of many sorts, though it would have passed without the cases in Ge. It missed 11 of 52 measured levels, and we allowed at most a fifth. With each missed one put at a band edge, it was off by 17% of the gap on average, and a guess of mid-gap by 24%. That leaves out 54 more, which it hadn't settled or hadn't been run for. Of the 33 in hosts other than Ge it missed 2, and was off by 9%, against that guess's 24%."}, "notes": ["Charges from +4 to +2 were calculated, in a supercell of 72 atoms whose images lie 9.5 Å apart. There, at one mean-value k-point, away from Γ, VASP relaxed eleven defect structures with PBEsol, and then, with r²SCAN, the best at each charge that the defect held. A relaxation stops, often at its first step in the second functional, once it is predicted to gain under 4 meV more in the first or 8 meV in the second, and that gain is counted. One that runs out of steps may have up to 50 meV left. The size correction (after Kumagai and Oba) uses a static permittivity of 9.6 to 11.9 by axis.", "Where Ti has a partly filled d or f shell, its levels are less sure, since its starting structures and spins come from semilocal functionals, and a hybrid too can misplace such a shell.", "Each charge's spin was chosen at a k-point that splits degenerate levels, and in PBEsol unless another came close there, so a higher one may be the true one. Only its likeliest places were calculated, so a lower one may have been missed. Only the nearest neighbours are listed, so longer bonds may be left out.", "The remaining notes are on the crystal's structure and ground state.", "The gap of an oxide of Zn, Cd, In or tetravalent Sn in r²SCAN is often half the real one."], "caution": "Some of these results are doubtful; see the notes after them.", "values": {"host_band_gap_eV": 2.84, "stable_charges": null, "transition_levels": [{"charges": "+4/+3", "above_valence_band_eV": 1.82, "below_conduction_band_eV": 1.02}, {"charges": "+3/+2", "above_valence_band_eV": null, "below_conduction_band_eV": null}, {"charges": "+2/+1", "above_valence_band_eV": null, "below_conduction_band_eV": null}, {"charges": "+1/0", "above_valence_band_eV": null, "below_conduction_band_eV": null}], "capture_of_a_carrier": {"charge_before": 3, "captures": "hole", "zero_phonon_line_eV": 1.82, "relaxation_energy_eV": 1.03, "mean_phonon_energy_meV": 72, "huang_rhys_factor": 14.3, "classical_barrier_to_nonradiative_capture_eV": 0.15, "emission_peak_if_radiative_eV": 0.79, "emission_width_at_300_K_eV": 0.68}}, "structure": {"cell": {"a": 4.76, "c": 3.201}, "sites": [["Sn", "2a", 0, 0, 0], ["O", "4f", 0.3059, 0.3059, 0]], "relaxed_in": "r²SCAN", "starting_structure": "a measured one from the Crystallography Open Database"}, "ground_state": {"method": "r²SCAN", "program": "our DFT code", "energy_above_hull_meV_per_atom": 0, "magnetic_order": "none"}, "notes_on_the_results": {"notes": ["VASP then relaxed the perfect cell and three of the defect's structures in HSE06, on the same lattice. The perfect cell's atoms hardly moved. The valence-band top is the perfect cell's highest level, moved by r²SCAN's step from its k-point to the true top, and the gap of 2.8 eV is HSE06's by our DFT code. These values leave out spin–orbit coupling, which hardly changes the ground state's gap.", "With r²SCAN, VASP also relaxed the states that are stable or nearly so in a larger supercell, of 144 atoms whose images lie 13.5 Å apart, and corrected them likewise. That changed their energies by −0.07 eV at +4 and +0.01 eV at +3. HSE06 wasn't run in that cell, and its energies at those charges are given the same changes.", "As the Fermi level rises through the gap, the defect's charge seems to go from +4 to +3, then +2, then +1, then 0. (+4/+3) lies 1.82 eV above the valence-band top and 1.02 eV below the conduction-band bottom. (+3/+2) isn't settled: at a charge of +2, a further electron may well be held like the one before it, but this method can't show by how much. (+2/+1) isn't settled: at a charge of +2, a further electron may well be held like the one before it, but this method can't show by how much. (+1/0) isn't settled: at a charge of +1, a further electron may well be held like the one before it, but this method can't show by how much. It isn't known whether the defect can turn negative.", "Counting from the valence-band top, the study from r²SCAN's energies, in the same gap, has (+4/+3) at 2.08 eV; (+3/+2) not settled; (+2/+1) not settled; (+1/0) not settled. Not all of that study's levels are settled.", "At a charge of +4, it has 6 O at 1.87 to 2.02 Å. At a charge of +3, with one unpaired electron and 91% of the atoms' spin on one Ti, it has 6 O at 1.93 to 2.10 Å.", "The defect's own relaxation in HSE06 gained 0.03 eV at +4, 0.04 eV at +3 and 0.03 eV at +2.", "At a charge of +3 the defect can capture a hole from the valence-band top, which frees 1.82 eV. The atoms then move, by 1.5 amu^½ Å in mass-weighted distance, and give 1.03 eV to phonons, so the emission peaks at 0.79 eV. Of that relaxation, 0.36 eV is the correction for the cell's size, mostly for the ions' polarisation beyond it. The motion and its forces are only those within the cell. By the forces that set off that motion, the phonons' mean energy is 72 meV, and so the Huang–Rhys factor is 14. That makes the band 0.64 eV wide at half its height in the cold, and 0.68 eV at 300 K. The two states' parabolas cross 0.15 eV up, which is the classical barrier to capture without light. Any error in HSE06's gap passes into these energies. Stiff modes rule the phonons' mean energy, so the Huang–Rhys factor is a lower bound. This isn't the light of a transition within Ti's own d or f shells, which wasn't calculated. In our one test, HSE06 put the emission of C in GaN 0.6 eV too low.", "These further numbers aren't settled. By HSE06's own states, at +4, +3 and +2, (+3/+2) lies 0.53 eV inside the conduction band. The energy of so spread an electron depends on the cell. At its one k-point, the perfect crystal's lowest empty level lies 1.02 eV above the conduction-band bottom, and the electron gains up to 0.15 eV by exchange with itself.", "HSE06 often makes so wide a gap too narrow, by a few tenths of an eV or, in the widest, by over 2 eV, so levels may lie further from one edge or both than is given, and one just inside the true gap may be missed.", "This defect has no settled list of stable charges in HSE06, so the functionals aren't compared on those, or on whether it has donor or acceptor levels. The one level that can be compared is (+4/+3): r²SCAN and HSE06 put it 73% and 64% of the way up their gaps, and differ by 9% of the gap. Levels that aren't settled in r²SCAN or HSE06 are left out of this comparison, and the functionals may differ more on those. These results aren't independent: the hybrid starts from r²SCAN's structures and spins and tries no other charge, and r²SCAN takes HSE06's band edges. The defect wasn't calculated in DD-RSH-CAM.", "Across a series of dopants between the atoms in this crystal, r²SCAN and HSE06 agree on the trend of the levels that both give as values. Among 9 dopants, 13 pairs of those levels have the same charges and lie at least 5% of the gap apart in some functional, and both put 13 of these pairs in the same order. That leaves out any level that one of them doesn't settle, on which they may agree less. On whether a dopant can turn positive, negative, both or neither anywhere in the gap, they agree for 8 of the 8 whose stable charges both give. DD-RSH-CAM has too few of those levels to be compared."]}, "run_times": {"this_property": ["Our DFT code, r²SCAN single point (6 atoms, 175 k-points): 2 s on 4 vCPUs (AMD EPYC).", "Our DFT code, HSE06 single point (6 atoms, 175 k-points): 9 s on 16 vCPUs (AMD EPYC).", "Our DFT code, r²SCAN single point with band energies (6 atoms, 250 k-points, bands at 4 k-points): 5 s on 4 vCPUs (AMD EPYC).", "Our DFT code, r²SCAN DFPT Γ-point phonons, permittivity and Born charges with their ground state (6 atoms, 192 k-points, further k-points of its own for the field's response): 4 s on one H100 GPU.", "pydefect, finite-size charge corrections, 21 runs: 2 to 4 s each on 4 vCPUs (AMD EPYC), summing to 56 s.", "Its runs, timed or not, include those on the perfect crystal, and the semilocal search for the defect's structures."]}}